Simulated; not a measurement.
{"formula": "BaAuSeF", "space_group": "Cmme", "property": "spin–orbit splittings at the band edges", "method": {"name": "r²SCAN with spin–orbit coupling", "program": "dft", "known_error": "In our tests on 11 semiconductors with no atom heavier than tellurium, r²SCAN's split-off energies were typically 5% under the measured ones (in Carrier and Wei, arXiv:cond-mat/0403409), while its gaps are usually too narrow, and its spin splittings have had only one test against measurement (Sakano et al., arXiv:1205.3005)."}, "notes": ["The bands, and so the gap, were made self-consistent with spin–orbit coupling, with no atom moved.", "The crystal has an inversion, which with time reversal keeps every level twofold, so no band's spins are split.", "Coordinates of k are in the reciprocal axes of the conventional cell.", "The remaining notes are on the crystal's structure and ground state.", "In our tests on compounds of Rh, Ir, Pd, Pt or Au with oxygen or a halogen, the gap in r²SCAN was typically 30 to 50% narrower than HSE06's, which may itself be too wide.", "With spin–orbit coupling a gap in r²SCAN is usually too narrow, so it needn't be nearer the real one than the gap without."], "values": {"r²SCAN_gap_without_the_coupling_eV": 1.99, "r²SCAN_gap_with_the_coupling_eV": 1.82, "valence_top_at": "zone-boundary point k = (0, 0, 0.5)", "conduction_bottom_at": "Γ", "valence_spin_splitting_meV": 0, "valence_spin_splitting_coefficient_α_eV_Å": 0, "conduction_spin_splitting_meV": 0, "conduction_spin_splitting_coefficient_α_eV_Å": 0}, "structure": {"cell": {"a": 6.34, "b": 6.42, "c": 9.298}, "sites": [["Ba", "4g", 0, 0.25, 0.3456], ["Au", "4c", 0, 0, 0], ["Se", "4g", 0, 0.25, 0.7991], ["F", "4b", 0.25, 0, 0.5]], "relaxed_in": "r²SCAN", "starting_structure": "a guess, made by putting other elements into another crystal's structure, and relaxing or resizing it with learned potentials"}, "ground_state": {"method": "r²SCAN", "program": "dft", "energy_above_hull_meV_per_atom": 0, "magnetic_order": "none"}, "notes_on_the_results": {"notes": ["Without the coupling, neither edge is a threefold level that lies clear of the other bands, so no split-off energy is given."]}, "run_times": {"this_property": ["r²SCAN+SOC single point with band energies (8 atoms, 48 k-points, with a search for the band edges over many further k-points): 16 s on 16 vCPUs (AMD EPYC)."]}}